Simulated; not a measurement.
{"formula": "Si", "crystal": "Si", "space_group": "Fd-3m", "property": "how much a point defect lowers the lattice thermal conductivity", "of": {"defect": "Cl on Si's site", "site": "8a (0.125, 0.125, 0.125)", "charge": 2, "unpaired_electrons": 1, "guest's_distance_from_that_site_in_r²SCAN_Å": 0.3, "masses_amu": {"Cl": 35.4, "Si": 28.1}, "1e20_per_cm3_as_percent_of_the_atoms": 0.2}, "series": ["Defects on Si's site in Si, at a charge of +2, as scatterers of heat", "Cl on Si's site in Si, at each charge, as a scatterer of heat", "Cl on Si's site in different crystals, at a charge of +2, as a scatterer of heat"], "method": {"programs": "VASP 6.6.1 for the forces, phono3py 4.13 for three-phonon scattering and the Boltzmann equation, FourPhonon 1.3 for four-phonon scattering, and our own scripts for the sum over the three lowest branches, isotope scattering (by Tamura's formula), relaxations, force constants and T-matrix", "steps": ["The defect's spin and starting structure were taken from a separate search of ours in VASP, among several structures. By that search's energies in r²SCAN, set against HSE06's band edges, this is its stable charge for Fermi levels from 0 to 0.21 eV above the valence-band top, in a gap of 1.14 eV.", "It was relaxed in r²SCAN in supercells of 64 and 216 sites, and from r²SCAN's structure in HSE06 and in PBEsol in 64, each at that method's own lattice constants, in a uniform background charge, with its spin held. Since one k-point can distort a defect in the small supercell, r²SCAN relaxed it there with 4 symmetric ones, and the force that one alone then leaves was taken out of the other two methods' relaxations. Its distances and stretching constants are given for the large supercell in r²SCAN, and for the small one in the other two. ", "In each of those, force constants were calculated for the guest and its first neighbours, and for any far-moved or spin-bearing atoms and their neighbours, by moves of ±0.02 Å, with symmetry used for equivalent atoms. HSE06 and PBEsol take the change from the small supercell to the large one from r²SCAN. Further out, to about 11 Å, the change in the force constants comes from the defect's strain and the pure crystal's third-order constants.", "Each phonon's rate of scattering is the T-matrix's, which holds to all orders for one defect in an endless crystal (after Mingo and others, 2010). It's averaged over the defect's orientations, multiplied by the concentration, and added to the phonon's other rates. A rate that is given for a frequency is a weighted mean over the phonons within about 12% of it, each scaled to it as the fourth power (or within about 20% and as the square, for the pure crystal's). So near a sharp resonance it can be far from the rate at that very frequency. Mass and bonds interfere, so their separate parts don't add up to the whole. A resonance here is a frequency at which one scattering channel's phase shift rises through an odd multiple of π/2, where that channel scatters as strongly as it can. It may be sharp or very broad, and is counted only if the shift goes on by at least 0.1π before it falls back. The shifts are found with the crystal's spectrum smoothed over about 0.2% of its highest frequency, so a resonance that needs a sharper feature of that spectrum, such as a flat band's edge, isn't counted. In 200 tests on coarser grids of frequencies and wavevectors, 96% gave the same result within 3%. In the others the lowest resonance moved by up to 60%, or was found on only one grid.", "The pure crystal was relaxed in each method, at 0 K and with no thermal expansion. HSE06's was relaxed in r²SCAN with the hybrid's change in the forces and stress added, as found in a supercell of 64 atoms.", "Its harmonic force constants come from moving each atom by ±0.02 Å, in r²SCAN in a supercell of 216 atoms. HSE06's and PBEsol's are those, plus the method's own difference from r²SCAN in 64 atoms. Each supercell has one k-point, away from Γ, and a cutoff of 420 eV.", "Its third- and fourth-order constants were fitted to the forces in small, randomly shaken supercells, in r²SCAN and in PBEsol. HSE06 has no fit of its own. It takes r²SCAN's, with the third order multiplied by 1.02, the ratio of the two methods' cubic forces in one shaken supercell.", "The conductivity is the lattice's alone, with three-phonon, four-phonon and natural isotope scattering, and is a mean over directions unless one is named. Relaxation times were summed over a mesh of 29,791 wavevectors, except in the three lowest branches, which our own script summed over 6,000 distinct ones that crowd towards Γ. There the three- and four-phonon rates are interpolated, with the three-phonon ones near Γ calculated on meshes two and four times as fine. For longer waves than were calculated, both are taken to fall as the square of the frequency. What the full solution of the Boltzmann equation adds to the relaxation times' result was taken from a mesh of 9,261 wavevectors, and the tunnelling between branches was added."], "known_error": "This method missed our pass mark against measurements at 300 K. For 11 impurities that give few free carriers, r²SCAN's added thermal resistivity is typically off by a factor of 1.6, either way, where the mark was 1.5. The worst three are off by 2.5 to 3, and the conductivity itself typically by 22%. Of 21 pairs of their samples that differ clearly, 15 are in the right order. A twelfth impurity gave no result. It's much worse for dopants that give free carriers. For five in Si, 3C-SiC and GaN, the measured added resistivity is typically four times r²SCAN's, and can be far more, probably because the carriers' own scattering is left out. So these values aren't those of a crystal with that many free carriers. The change in the force constants is cut off beyond the nearest atoms, in every method alike. Against r²SCAN's own forces for a frozen sound wave, on ten dopants, that put the bonds' part of the scattering off by about 10% in the middle of the acoustic band, and by a typical factor of 1.5 (2.7 at worst) at the lowest frequencies tested, either way. Against published calculations of 12 defects, r²SCAN's added resistivity is within 40% for nine. For three shallow dopants it's about two to four times smaller than theirs, which we haven't explained."}, "results": {"r²SCAN": {"mean_conductivity_at_300_K_without_free_carriers_W_per_m_K": {"pure": 159, "1e17 per cm³": 155, "1e18 per cm³": 144, "1e19 per cm³": 106, "1e20 per cm³": 42.7, "1e21 per cm³": 10.5}, "defects_per_cm3_that_lower_it_by": {"a tenth": 1.1e+18, "half": 2.6e+19}, "with_1e20_defects_per_cm3": {"fall_at_300_K_percent": 73, "added_thermal_resistivity_at_300_K_m_K_per_kW": 17, "conductivity_at_300_K_with_part_of_the_scattering_W_per_m_K": {"the change of mass alone": 153, "the change of the bonds alone": 42.7}, "other_conductivities_W_per_m_K": {"at 200 K": {"pure": 285, "with_defects": 51.9}, "at 400 K": {"pure": 110, "with_defects": 36.8}, "at 600 K": {"pure": 67.1, "with_defects": 28.8}, "with boundaries that limit free paths to 20 nm, at 300 K": {"pure": 17.9, "with_defects": 12.7}, "with boundaries that limit free paths to 100 nm, at 300 K": {"pure": 46.2, "with_defects": 22.6}, "with boundaries that limit free paths to 1000 nm, at 300 K": {"pure": 95.0, "with_defects": 30.9}}, "below_which_half_of_the_heat_is_carried_by_relaxation_times_at_300_K": {"frequency_THz": {"pure": 3.1}, "free_path_nm": {"pure": 370}}, "mean_scattering_rates_of_phonons_at_300_K_per_ns": {"1 THz": {"by_their_mass_alone": 0.0018, "in_the_pure_crystal": 0.95}, "1.5 THz": {"by_their_mass_alone": 0.01, "in_the_pure_crystal": 2.5}, "2 THz": {"by_their_mass_alone": 0.036, "in_the_pure_crystal": 5.5}, "3 THz": {"by_their_mass_alone": 0.33}, "4 THz": {"by_their_mass_alone": 2.4, "in_the_pure_crystal": 41}, "6 THz": {"by_their_mass_alone": 3.1, "in_the_pure_crystal": 53}}}, "lowest_resonance": {"frequency_THz": 1.3}, "the_guest's_neighbours": [{"to": "1 Si", "distance_Å": 2.27, "stretching_constant_eV_per_Å2": 2.6}, {"to": "3 Si", "distance_Å": 2.86, "stretching_constant_eV_per_Å2": -0.6}], "Si's_neighbours_in_the_pure_crystal": [{"to": "4 Si", "distance_Å": 2.36, "stretching_constant_eV_per_Å2": 7.8}], "principal_stiffnesses_against_moving_that_atom_alone_eV_per_Å2": {"Cl": [0.9, 0.9, 4.0], "Si in the pure crystal": [13.8, 13.8, 13.8]}}, "HSE06": {"no_result": "In r²SCAN, its distortion in the large supercell is much like that in the small one, but turned or mirrored. So the force constants that HSE06 takes from r²SCAN don't fit its own, and no values are given."}, "PBEsol": {"no_result": "Relaxed in PBEsol with one k-point, it left r²SCAN's structure, so it was relaxed again with 4 symmetric ones. Its force constants, which have one k-point, then leave a distortion unstable, along which it gains under 1 meV with the symmetric ones. So that is probably the single k-point's doing, and no harmonic scattering rates can be given."}}, "structure": {"host": {"cell_in_Å": {"r²SCAN": {"a": 5.44}, "HSE06": {"a": 5.432}, "PBEsol": {"a": 5.436}}, "sites_in_r²SCAN": [["Si", "8a", 0.125, 0.125, 0.125]], "origin_choice": 2, "starting_structure": "a measured one from the Crystallography Open Database"}, "the_guest's_place_in_r²SCAN_as_fractions_of_the_cell": [0.094, 0.157, 0.157], "nearby_atoms_in_r²SCAN_in_Å_from_the_guest_with_x_along_a_and_y_in_the_plane_of_a_and_b": [["Cl", 0.0, 0.0, 0.0], ["Si", -1.31, 1.31, 1.31], ["Si", 1.75, 1.42, -1.75], ["Si", 1.75, -1.76, 1.42], ["Si", -1.42, -1.76, -1.75], ["Si", 0.2, 2.57, 2.58], ["Si", -2.58, -0.2, 2.58], ["Si", -2.58, 2.57, -0.2], ["Si", -2.59, -2.93, -0.14], ["Si", 2.93, 2.58, -0.14], ["Si", 0.14, 2.58, -2.93], ["Si", -2.59, -0.14, -2.93], ["Si", 0.14, -2.93, 2.59], ["Si", 2.93, -0.14, 2.59], ["Si", 2.92, -0.21, -2.92], ["Si", 2.92, -2.92, -0.21], ["Si", 0.21, -2.92, -2.92]]}, "notes": {"on all the methods": ["These values are for this defect alone, spread at random, with no clusters or precipitates. The higher concentrations may be far more than the crystal can dissolve.", "A charged defect comes with free carriers or with other defects that balance its charge, and their own scattering is left out, as is any heat that carriers conduct. For a shallow dopant, the free carriers can scatter more than the dopant does.", "Scattering by the defect's spin, or by its hopping between equivalent distortions, is left out.", "In r²SCAN the defect has less symmetry in the small supercell than in the large one. So where HSE06 and PBEsol split neighbours or stiffnesses that are alike in r²SCAN, that's probably their small supercell's doing.", "Spin–orbit coupling is left out.", "In r²SCAN, the added resistivity at 1e20 per cm³ changes by 2.1% without the finest mesh of wavevectors, by relaxation times.", "In the small supercell, one k-point leaves a force of up to 0.21 eV/Å in r²SCAN on the structure that was relaxed with several. So the defect feels its periodic images strongly there, and the other methods' differences from r²SCAN are less sure.", "In the small supercell, r²SCAN's relaxation had first stopped on a saddle point, as its force constants showed. Pushed off that and relaxed again, it ended 0.002 eV lower, and that is the structure used.", "The pure crystal's own force constants and scattering rates were calculated once beforehand, in 83 core-hours, which the runs below leave out.", "VASP prints its BRMIX warning once in a charged cell's first, rough run, since that starts from neutral atoms' density. That one is harmless."], "on r²SCAN": ["The guest is held so loosely that it would move by 0.28 Å (root mean square) along its softest direction at 300 K, against 0.07 Å in the pure crystal. Harmonic force constants describe that poorly, so these values are rough.", "In the large supercell it relaxed to roughly a turned or mirrored copy of its structure in the small one, with an atom 0.43 Å away from its place there. So only the large supercell's force constants are used."]}, "run_times": ["r²SCAN relaxation in VASP, 10 runs (64 to 216 atoms): 159 to 2,307 s each on 32 vCPUs (AMD EPYC, Intel Xeon).", "r²SCAN relaxation in VASP, 4 runs (64 atoms): 65 to 107 s each on 16 vCPUs (AMD EPYC, Intel Xeon).", "r²SCAN force constants in VASP, 5 runs (64 atoms): 954 to 1,630 s each on 16 vCPUs (AMD EPYC, Intel Xeon).", "the change in the force constants, and the supercell's stability, 9 runs: 1 to 3 s each on 4 vCPUs (AMD EPYC, Intel Xeon).", "r²SCAN force constants in VASP, 5 runs (216 atoms): 2,020 to 3,866 s each on 32 vCPUs (AMD EPYC, Intel Xeon).", "the T-matrix, and the Boltzmann equation in phono3py: 305 s on 16 vCPUs (Intel Xeon).", "the scattering's phase shifts, for any resonances: 99 s on 16 vCPUs (AMD EPYC).", "HSE06 relaxation in VASP, 8 runs (64 atoms): 354 to 1,721 s each on 16 vCPUs (AMD EPYC, Intel Xeon).", "HSE06 single point, with the orbitals' phases, in VASP, 2 runs (64 atoms): 274 to 970 s each on 16 vCPUs (AMD EPYC, Intel Xeon).", "HSE06 force constants in VASP, 25 runs (64 atoms): 939 to 1,836 s each on 16 vCPUs (AMD EPYC, Intel Xeon).", "PBEsol relaxation in VASP, 4 runs (64 atoms): 54 to 643 s each on 16 vCPUs (AMD EPYC, Intel Xeon).", "PBEsol force constants in VASP, 3 runs (64 atoms): 526 to 1,000 s each on 16 vCPUs (AMD EPYC, Intel Xeon).", "PBEsol relaxation in VASP, 4 runs (64 atoms): 83 to 1,563 s each on 32 vCPUs (AMD EPYC, Intel Xeon)."]}